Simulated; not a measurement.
{"formula": "C9H10EuNO12", "space_group": "P-1", "property": "orbital make-up of the electronic states", "method": {"name": "r²SCAN+rVV10, with Löwdin's projections of the states", "program": "our DFT code", "known_error": "In our tests on 61 crystals, our DFT code and VASP agreed within 0.05 eV on a centre and 1 point on a share nine times in ten, but another choice of orbitals often changes a share by 10 to 60% of itself, and typically moves a centre by 0.1 eV, or by 0.3 for an early metal's d and 0.7 for a metal's p."}, "notes": ["Our DFT code projects the states on free atoms' orbitals, made orthogonal by Löwdin's method, and our own script averages over energy, so counts and shares are approximate.", "A shell's centre is the mean energy of the middle 80% of its filled states, over all its element's atoms, and its marks are the means around their 10% and 90% points. Its count includes its share of the bonds, so a formally empty shell has one too.", "What a shell has below the lowest energy that is counted, as in the 2s bands of N, O and F, is left out, so its count can be short.", "Energies are from the valence-band top, and states are counted down to −12 eV. A shell may have gaps between its marks, so its centre is a mean and needn't be a level. Weight in a distant band can pull a mark far out, and the centre too.", "The shares of the highest filled and the lowest empty state are means over any states that are degenerate with them. Those within 0.3 eV can differ, since a flatter band nearby can outweigh that state.", "The rest of the states lies in shells that aren't named, such as most elements' outer s, or in no orbital, as between the atoms. Most metals' empty p shells aren't projected on, so their neighbours' counts and shares take in part of that weight.", "The d shell of Eu is wide enough to take in part of the neighbours' states, so its weight in the filled states can be too high.", "These states are calculated without spin–orbit coupling, which would split Eu 4f.", "The remaining notes are on the crystal's structure and ground state.", "r²SCAN puts Eu's filled 4f levels too high, which narrows the gap of a compound of divalent Eu or closes it, and its volume can be 5% too small. It also binds trivalent Eu too weakly, by about 0.6 eV for each Eu atom beyond its usual error, in our test against measurement.", "Beside the open 4f shell of trivalent Ce, Eu or Yb, the gap in r²SCAN+rVV10 usually opens at the 4f levels, and was 4 to 8 times too narrow in our tests on five oxides.", "r²SCAN+rVV10 can choose the wrong magnetic order, or give one to a crystal that really has none."], "caution": "The crystal's structure or ground state is in some doubt; see the notes after the results.", "structure": {"cell": {"a": 8.688, "b": 9.438, "c": 8.945, "alpha": 75.24, "beta": 86.19, "gamma": 66.82}, "sites": [["N", "2i", 0.0491, 0.2379, 0.4469], ["H", "2i", 0.2107, 0.95, 0.924], ["H", "2i", 0.2131, 0.6489, -0.0018], ["H", "2i", 0.2417, 1.0055, 0.0653], ["H", "2i", 0.3618, 0.608, 0.8229], ["H", "2i", 0.3666, 0.6924, 0.3479], ["H", "2i", 0.3063, 0.2621, -0.0659], ["H", "2i", 0.3346, 0.4555, 0.9327], ["H", "2i", 0.4097, 0.0295, 0.849], ["H", "2i", 0.4375, 0.1337, 0.6879], ["H", "2i", 0.5057, 0.8112, 1.004], ["Eu", "2i", 0.3224, 0.1864, 0.3115], ["C", "2i", -0.0117, 0.1187, 0.2652], ["C", "2i", 0.0227, 0.2976, 0.5701], ["C", "2i", 0.0651, 0.8015, 0.6035], ["C", "2i", 0.1275, 0.6723, 0.354], ["C", "2i", 0.1587, 0.6065, 0.2145], ["C", "2i", 0.1744, 0.3055, 0.6335], ["C", "2i", 0.2181, 0.7784, 0.5328], ["C", "2i", 0.2494, 0.7111, 0.4067], ["C", "2i", 0.35, 0.8209, 0.5878], ["O", "2i", 0.1017, 0.9408, 0.7728], ["O", "2i", 0.1694, 0.3265, 0.7649], ["O", "2i", 0.1666, 0.7073, 0.0904], ["O", "2i", 0.128, 0.1161, 0.2079], ["O", "2i", 0.186, 0.4658, 0.2234], ["O", "2i", 0.2978, 0.9584, 0.981], ["O", "2i", 0.2819, 0.5704, 0.886], ["O", "2i", 0.3022, 0.2765, 0.5485], ["O", "2i", 0.3695, 0.9448, 0.5156], ["O", "2i", 0.4485, 0.7216, 0.6986], ["O", "2i", 0.3793, 0.2562, 0.0168], ["O", "2i", 0.4954, 0.0408, 0.7732]], "relaxed_in": "r²SCAN+rVV10", "starting_structure": "a measured one from the Crystallography Open Database"}, "values": {"filled_shells": {"N 2p": {"electrons_per_atom": 3.3, "centre_eV": -3.56, "lower_mark_eV": -7.7, "upper_mark_eV": -1.0}, "H 1s": {"electrons_per_atom": 0.4, "centre_eV": -6.65, "lower_mark_eV": -8.7, "upper_mark_eV": -3.8}, "Eu 5d": {"electrons_per_atom": 1.1, "centre_eV": -3.71, "lower_mark_eV": -7.3, "upper_mark_eV": -0.9}, "Eu 4f": {"electrons_per_atom": 6.2, "centre_eV": -0.89, "lower_mark_eV": -1.6, "upper_mark_eV": -0.2}, "C 2p": {"electrons_per_atom": 2.2, "centre_eV": -5.2, "lower_mark_eV": -9.6, "upper_mark_eV": -1.0}, "O 2p": {"electrons_per_atom": 4.8, "centre_eV": -3.18, "lower_mark_eV": -7.2, "upper_mark_eV": -0.6}}, "shares_within_0.3_eV_of_the_valence_band_top_percent": {"O 2p": 65, "Eu 4f": 19, "C 2p": 9, "N 2p": 3, "Eu 5d": 1, "the rest": 3}, "shares_within_0.3_eV_of_the_conduction_band_bottom_percent": {"Eu 4f": 86, "O 2p": 12, "C 2p": 1, "the rest": 1}, "shares_of_the_highest_filled_state_percent": {"O 2p": 63, "Eu 4f": 21, "C 2p": 12, "N 2p": 2, "the rest": 2}, "shares_of_the_lowest_empty_state_percent": {"Eu 4f": 87, "O 2p": 11, "the rest": 1}, "other_spins_edge_below_the_valence_band_top_eV": 0.08, "other_spins_edge_above_the_conduction_band_bottom_eV": 2.88, "top_and_bottom_have_opposite_spins": false}, "ground_state": {"method": "r²SCAN+rVV10", "program": "our DFT code", "energy_above_hull_meV_per_atom": 112, "magnetic_order": "ferromagnetic", "kind_of_order_is_decided_in_this_method": false}, "notes_on_the_results": {"notes": ["The remaining notes are on the crystal's structure and ground state.", "The crystal's relaxation moved far from the starting structure.", "Its Eu has a moment of about 6 μB, which marks it as trivalent, or nearly so. The real trivalent ion has no moment in its ground state, since its orbital moment, which is left out here, cancels its spin. r²SCAN+rVV10 also puts its one empty majority-spin 4f level at or just above the Fermi level, which closes any real gap or makes it far too narrow.", "The magnetic order is undecided, since the lowest states are too close to rank with confidence."]}, "run_times": {"this_property": ["Our DFT code, r²SCAN+rVV10 single point with density of states (66 atoms, 4×4×4 k-mesh, 7×7×7 k-mesh for the density of states, spin-polarised): 11 min on 16 vCPUs (AMD EPYC)."]}}